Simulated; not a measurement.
{"formula": "Rb3Sc3SnSe8", "space_group": "R-3m", "property": "Bader charges", "method": {"name": "r²SCAN+rVV10, with Bader's analysis of the density", "program": "our DFT code", "known_error": "In our tests on over 100 crystals, our DFT code's and VASP's mean charges of an element differed by 0.01 e in the median, and by about 0.3 e at most, in perchlorates, where our DFT code's match a calculation with all the electrons."}, "notes": ["Sites are numbered by element in the order of the structure's list, and are given only where an element's atoms differ by 0.05 e or more.", "A Bader charge is not an oxidation state: in a salt it's usually smaller, and in an alloy it also counts how the atoms share the space.", "Our own script averages the atoms' charges, and gives any maximum of the density on a bond between two like atoms of a non-metal or metalloid to those atoms.", "The values leave out spin–orbit coupling.", "The remaining notes are on the crystal's structure and ground state.", "With spin–orbit coupling a gap in r²SCAN+rVV10 is usually too narrow, so it needn't be nearer the real one than the gap without."], "caution": "The crystal's structure or ground state is in some doubt; see the notes after the results.", "values": {"mean_charges_e": {"Rb": 0.8, "Sc": 1.83, "Sn": 1.39, "Se": -1.16}, "charges_of_unlike_sites_e": {"Se1": -1.29, "Se2": -1.11}, "mean_basin_volumes_Å3": {"Rb": 28.1, "Sc": 10.8, "Sn": 17.1, "Se": 35.8}}, "structure": {"cell": {"a": 7.881, "c": 24.044}, "sites": [["Rb", "9d", 0.5, 0, 0.5], ["Sc", "9e", 0.5, 0, 0], ["Sn", "3a", 0, 0, 0], ["Se", "6c", 0, 0, 0.2713], ["Se", "18h", 0.1662, 0.8338, 0.604]], "relaxed_in": "r²SCAN+rVV10", "starting_structure": "a calculated one from the Alexandria database"}, "ground_state": {"method": "r²SCAN+rVV10", "program": "our DFT code", "energy_above_hull_meV_per_atom": 16, "magnetic_order": "none"}, "notes_on_the_results": {"notes": ["The basins leave out 3% of the cell, where the density is under 0.001 electrons per bohr³.", "The remaining notes are on the crystal's structure and ground state.", "In r²SCAN+rVV10, a gap as narrow as this crystal's is often half the real one, or less."]}, "run_times": {"this_property": ["Our DFT code, r²SCAN+rVV10 single point with Bader charges (15 atoms, 108 k-points): 51 s on 4 vCPUs (Intel Xeon)."]}}